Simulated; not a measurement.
{"series": "dissociative adsorption, as the crystal changes (reaction: GeH₄(g) → GeH₃* + H*; face: (001)-2×1; cover of the other sites: none; site: the two atoms of one dimer; strain: strained by −3.0% in its plane)", "what_changes": "the crystal", "about": "These values are gathered from the members' own records, and the series may have further members that aren't given here. A pair of members is compared in the methods that have both. The methods disagree on it if two put it in opposite orders, each by more than any stated margin, and it's otherwise too close to tell if one is within that margin. Signs are counted likewise. A percentage is null where the mean size is within the margin. Agreement between methods doesn't show that they're right.", "quantities": [{"quantity": "the barrier from the lowest earlier minimum on the surface to the saddle, in eV", "methods_and_checks": ["Plane-wave PAW DFT on slabs in the DFT code, with no zero-point terms. A learned potential proposed the structures, r²SCAN+rVV10 converged them, and any other method is a single point on those. This sort of step missed our check against measurements. Against 3 measured activation energies of hydrides' and HCl's sticking on Si(001) and Ge(001), with zero-point terms added and the lowest of our mechanisms for each, r²SCAN+rVV10 was off by 0.33 eV on average (98% of their mean size), and too low in each. On the same structures the error was 0.26 eV (77%) in HSE06-D3(BJ), 0.21 eV (62%) in rev-vdW-DF2, 0.19 eV (57%) in RPBE. An apparent activation energy of sticking is only a rough measure of the saddle's energy from the gas. RPBE has no dispersion term, so can put a state that dispersion binds, as it does a large adsorbed molecule, far too high. The methods' agreement is therefore also counted without it."], "members": [{"member": "Ge, at the two atoms of one dimer (bare Ge and bare Ge)", "r²SCAN+rVV10": 0.71, "HSE06-D3(BJ)": 0.83, "rev-vdW-DF2": 0.79, "RPBE": 0.67}, {"member": "Si, at the two atoms of one dimer (bare Si and bare Si)", "r²SCAN+rVV10": 0.39, "HSE06-D3(BJ)": 0.41, "rev-vdW-DF2": 0.42, "RPBE": 0.42}], "agreement": {"margin": 0.03, "all methods but RPBE": {"on_each_member's_sign": {"agree": 2, "disagree": 0}, "on_each_pair's_order": {"agree": 1, "disagree": 0}}, "all methods": {"on_each_member's_sign": {"agree": 2, "disagree": 0}, "on_each_pair's_order": {"agree": 1, "disagree": 0}}, "HSE06-D3(BJ) against r²SCAN+rVV10": {"on_each_member's_sign": {"agree": 2, "disagree": 0}, "on_each_pair's_order": {"agree": 1, "disagree": 0}, "mean_difference": 0.07, "mean_absolute_difference_as_percent_of_the_mean_size": 12.7, "mean_absolute_difference_in_changes_between_members_as_percent_of_their_mean_size": 31.3}, "rev-vdW-DF2 against r²SCAN+rVV10": {"on_each_member's_sign": {"agree": 2, "disagree": 0}, "on_each_pair's_order": {"agree": 1, "disagree": 0}, "mean_difference": 0.055, "mean_absolute_difference_as_percent_of_the_mean_size": 10.0, "mean_absolute_difference_in_changes_between_members_as_percent_of_their_mean_size": 15.6}, "RPBE against r²SCAN+rVV10": {"on_each_member's_sign": {"agree": 2, "disagree": 0}, "on_each_pair's_order": {"agree": 1, "disagree": 0}, "mean_difference": -0.005, "mean_absolute_difference_as_percent_of_the_mean_size": 6.4, "mean_absolute_difference_in_changes_between_members_as_percent_of_their_mean_size": 21.9}}}, {"quantity": "the largest rise on the whole way from the reactants to the products, any desorption included, in eV", "methods_and_checks": ["Plane-wave PAW DFT on slabs in the DFT code, with no zero-point terms. A learned potential proposed the structures, r²SCAN+rVV10 converged them, and any other method is a single point on those. This sort of step missed our check against measurements. Against 3 measured activation energies of hydrides' and HCl's sticking on Si(001) and Ge(001), with zero-point terms added and the lowest of our mechanisms for each, r²SCAN+rVV10 was off by 0.33 eV on average (98% of their mean size), and too low in each. On the same structures the error was 0.26 eV (77%) in HSE06-D3(BJ), 0.21 eV (62%) in rev-vdW-DF2, 0.19 eV (57%) in RPBE. An apparent activation energy of sticking is only a rough measure of the saddle's energy from the gas. RPBE has no dispersion term, so can put a state that dispersion binds, as it does a large adsorbed molecule, far too high. The methods' agreement is therefore also counted without it."], "members": [{"member": "Ge, at the two atoms of one dimer (bare Ge and bare Ge)", "r²SCAN+rVV10": 0.71, "HSE06-D3(BJ)": 0.83, "rev-vdW-DF2": 0.79, "RPBE": 0.83}, {"member": "Si, at the two atoms of one dimer (bare Si and bare Si)", "r²SCAN+rVV10": 0.39, "HSE06-D3(BJ)": 0.41, "rev-vdW-DF2": 0.42, "RPBE": 0.42}], "agreement": {"margin": 0.03, "all methods but RPBE": {"on_each_member's_sign": {"agree": 2, "disagree": 0}, "on_each_pair's_order": {"agree": 1, "disagree": 0}}, "all methods": {"on_each_member's_sign": {"agree": 2, "disagree": 0}, "on_each_pair's_order": {"agree": 1, "disagree": 0}}, "HSE06-D3(BJ) against r²SCAN+rVV10": {"on_each_member's_sign": {"agree": 2, "disagree": 0}, "on_each_pair's_order": {"agree": 1, "disagree": 0}, "mean_difference": 0.07, "mean_absolute_difference_as_percent_of_the_mean_size": 12.7, "mean_absolute_difference_in_changes_between_members_as_percent_of_their_mean_size": 31.3}, "rev-vdW-DF2 against r²SCAN+rVV10": {"on_each_member's_sign": {"agree": 2, "disagree": 0}, "on_each_pair's_order": {"agree": 1, "disagree": 0}, "mean_difference": 0.055, "mean_absolute_difference_as_percent_of_the_mean_size": 10.0, "mean_absolute_difference_in_changes_between_members_as_percent_of_their_mean_size": 15.6}, "RPBE against r²SCAN+rVV10": {"on_each_member's_sign": {"agree": 2, "disagree": 0}, "on_each_pair's_order": {"agree": 1, "disagree": 0}, "mean_difference": 0.075, "mean_absolute_difference_as_percent_of_the_mean_size": 13.6, "mean_absolute_difference_in_changes_between_members_as_percent_of_their_mean_size": 28.1}}}, {"quantity": "the saddle's energy from the gas, in eV", "methods_and_checks": ["Plane-wave PAW DFT on slabs in the DFT code, with no zero-point terms. A learned potential proposed the structures, r²SCAN+rVV10 converged them, and any other method is a single point on those. This sort of step missed our check against measurements. Against 3 measured activation energies of hydrides' and HCl's sticking on Si(001) and Ge(001), with zero-point terms added and the lowest of our mechanisms for each, r²SCAN+rVV10 was off by 0.33 eV on average (98% of their mean size), and too low in each. On the same structures the error was 0.26 eV (77%) in HSE06-D3(BJ), 0.21 eV (62%) in rev-vdW-DF2, 0.19 eV (57%) in RPBE. An apparent activation energy of sticking is only a rough measure of the saddle's energy from the gas. RPBE has no dispersion term, so can put a state that dispersion binds, as it does a large adsorbed molecule, far too high. The methods' agreement is therefore also counted without it."], "members": [{"member": "Ge, at the two atoms of one dimer (bare Ge and bare Ge)", "r²SCAN+rVV10": 0.29, "HSE06-D3(BJ)": 0.28, "rev-vdW-DF2": 0.45, "RPBE": 0.83}, {"member": "Si, at the two atoms of one dimer (bare Si and bare Si)", "r²SCAN+rVV10": -0.07, "HSE06-D3(BJ)": -0.16, "rev-vdW-DF2": 0.01, "RPBE": 0.39}], "agreement": {"margin": 0.03, "all methods but RPBE": {"on_each_member's_sign": {"agree": 1, "disagree": 0, "too_close_to_tell": 1}, "on_each_pair's_order": {"agree": 1, "disagree": 0}}, "all methods": {"on_each_member's_sign": {"agree": 1, "disagree": 1}, "on_each_pair's_order": {"agree": 1, "disagree": 0}}, "HSE06-D3(BJ) against r²SCAN+rVV10": {"on_each_member's_sign": {"agree": 2, "disagree": 0}, "on_each_pair's_order": {"agree": 1, "disagree": 0}, "mean_difference": -0.05, "mean_absolute_difference_as_percent_of_the_mean_size": 27.8, "mean_absolute_difference_in_changes_between_members_as_percent_of_their_mean_size": 22.2}, "rev-vdW-DF2 against r²SCAN+rVV10": {"on_each_member's_sign": {"agree": 1, "disagree": 0, "too_close_to_tell": 1}, "on_each_pair's_order": {"agree": 1, "disagree": 0}, "mean_difference": 0.12, "mean_absolute_difference_as_percent_of_the_mean_size": 66.7, "mean_absolute_difference_in_changes_between_members_as_percent_of_their_mean_size": 22.2}, "RPBE against r²SCAN+rVV10": {"on_each_member's_sign": {"agree": 1, "disagree": 1}, "on_each_pair's_order": {"agree": 1, "disagree": 0}, "mean_difference": 0.5, "mean_absolute_difference_as_percent_of_the_mean_size": 277.8, "mean_absolute_difference_in_changes_between_members_as_percent_of_their_mean_size": 22.2}}}, {"quantity": "the adsorption energy, in eV", "methods_and_checks": ["Plane-wave PAW DFT on slabs in the DFT code, with no zero-point terms. A learned potential proposed the structures, r²SCAN+rVV10 converged them, and any other method is a single point on those. This sort of step missed our check against measurements. Against 3 measured activation energies of hydrides' and HCl's sticking on Si(001) and Ge(001), with zero-point terms added and the lowest of our mechanisms for each, r²SCAN+rVV10 was off by 0.33 eV on average (98% of their mean size), and too low in each. On the same structures the error was 0.26 eV (77%) in HSE06-D3(BJ), 0.21 eV (62%) in rev-vdW-DF2, 0.19 eV (57%) in RPBE. An apparent activation energy of sticking is only a rough measure of the saddle's energy from the gas. RPBE has no dispersion term, so can put a state that dispersion binds, as it does a large adsorbed molecule, far too high. The methods' agreement is therefore also counted without it."], "members": [{"member": "Ge, at the two atoms of one dimer (bare Ge and bare Ge)", "r²SCAN+rVV10": -0.42, "HSE06-D3(BJ)": -0.55, "rev-vdW-DF2": -0.34, "RPBE": 0.17}, {"member": "Si, at the two atoms of one dimer (bare Si and bare Si)", "r²SCAN+rVV10": -0.46, "HSE06-D3(BJ)": -0.57, "rev-vdW-DF2": -0.41, "RPBE": -0.02}], "agreement": {"margin": 0.03, "all methods but RPBE": {"on_each_member's_sign": {"agree": 2, "disagree": 0}, "on_each_pair's_order": {"agree": 0, "disagree": 0, "too_close_to_tell": 1}}, "all methods": {"on_each_member's_sign": {"agree": 0, "disagree": 1, "too_close_to_tell": 1}, "on_each_pair's_order": {"agree": 0, "disagree": 0, "too_close_to_tell": 1}}, "HSE06-D3(BJ) against r²SCAN+rVV10": {"on_each_member's_sign": {"agree": 2, "disagree": 0}, "on_each_pair's_order": {"agree": 0, "disagree": 0, "too_close_to_tell": 1}, "mean_difference": -0.12, "mean_absolute_difference_as_percent_of_the_mean_size": 27.3, "mean_absolute_difference_in_changes_between_members_as_percent_of_their_mean_size": 50.0}, "rev-vdW-DF2 against r²SCAN+rVV10": {"on_each_member's_sign": {"agree": 2, "disagree": 0}, "on_each_pair's_order": {"agree": 1, "disagree": 0}, "mean_difference": 0.065, "mean_absolute_difference_as_percent_of_the_mean_size": 14.8, "mean_absolute_difference_in_changes_between_members_as_percent_of_their_mean_size": 75.0}, "RPBE against r²SCAN+rVV10": {"on_each_member's_sign": {"agree": 0, "disagree": 1, "too_close_to_tell": 1}, "on_each_pair's_order": {"agree": 1, "disagree": 0}, "mean_difference": 0.515, "mean_absolute_difference_as_percent_of_the_mean_size": 117.0, "mean_absolute_difference_in_changes_between_members_as_percent_of_their_mean_size": 375.0}}}, {"quantity": "the reaction energy, in eV", "methods_and_checks": ["Plane-wave PAW DFT on slabs in the DFT code, with no zero-point terms. A learned potential proposed the structures, r²SCAN+rVV10 converged them, and any other method is a single point on those. This sort of step missed our check against measurements. Against 3 measured activation energies of hydrides' and HCl's sticking on Si(001) and Ge(001), with zero-point terms added and the lowest of our mechanisms for each, r²SCAN+rVV10 was off by 0.33 eV on average (98% of their mean size), and too low in each. On the same structures the error was 0.26 eV (77%) in HSE06-D3(BJ), 0.21 eV (62%) in rev-vdW-DF2, 0.19 eV (57%) in RPBE. An apparent activation energy of sticking is only a rough measure of the saddle's energy from the gas. RPBE has no dispersion term, so can put a state that dispersion binds, as it does a large adsorbed molecule, far too high. The methods' agreement is therefore also counted without it."], "members": [{"member": "Ge, at the two atoms of one dimer (bare Ge and bare Ge)", "r²SCAN+rVV10": -1.65, "HSE06-D3(BJ)": -1.73, "rev-vdW-DF2": -1.28, "RPBE": -0.9}, {"member": "Si, at the two atoms of one dimer (bare Si and bare Si)", "r²SCAN+rVV10": -2.35, "HSE06-D3(BJ)": -2.42, "rev-vdW-DF2": -2.12, "RPBE": -1.71}], "agreement": {"margin": 0.03, "all methods but RPBE": {"on_each_member's_sign": {"agree": 2, "disagree": 0}, "on_each_pair's_order": {"agree": 1, "disagree": 0}}, "all methods": {"on_each_member's_sign": {"agree": 2, "disagree": 0}, "on_each_pair's_order": {"agree": 1, "disagree": 0}}, "HSE06-D3(BJ) against r²SCAN+rVV10": {"on_each_member's_sign": {"agree": 2, "disagree": 0}, "on_each_pair's_order": {"agree": 1, "disagree": 0}, "mean_difference": -0.075, "mean_absolute_difference_as_percent_of_the_mean_size": 3.7, "mean_absolute_difference_in_changes_between_members_as_percent_of_their_mean_size": 1.4}, "rev-vdW-DF2 against r²SCAN+rVV10": {"on_each_member's_sign": {"agree": 2, "disagree": 0}, "on_each_pair's_order": {"agree": 1, "disagree": 0}, "mean_difference": 0.3, "mean_absolute_difference_as_percent_of_the_mean_size": 15.0, "mean_absolute_difference_in_changes_between_members_as_percent_of_their_mean_size": 20.0}, "RPBE against r²SCAN+rVV10": {"on_each_member's_sign": {"agree": 2, "disagree": 0}, "on_each_pair's_order": {"agree": 1, "disagree": 0}, "mean_difference": 0.695, "mean_absolute_difference_as_percent_of_the_mean_size": 34.8, "mean_absolute_difference_in_changes_between_members_as_percent_of_their_mean_size": 15.7}}}]}